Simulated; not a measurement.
{"formula": "Na2LiSbCl6", "space_group": "R3", "property": "band gap", "method": {"name": "HSE06, without phonons or spin–orbit coupling, but for the values that name the coupling", "program": "dft"}, "notes": ["HSE06's band edges were sought on its k-mesh, at points where the ground state's bands lie at or near their edges, and where its own levels pointed to a narrower gap. So a place that symmetry doesn't fix is usually taken from those bands, and is only rough.", "The change that spin–orbit coupling makes to the gap is from HSE06 made self-consistent with it.", "Coordinates of k are in the reciprocal axes of the conventional cell."], "caution": "The crystal's structure or ground state is in some doubt; see the notes after the results.", "structure": {"cell": {"a": 6.784, "c": 18.097}, "sites": [["Na", "3a", 0, 0, 0], ["Na", "3a", 0, 0, 0.4966], ["Li", "3a", 0, 0, 0.2916], ["Sb", "3a", 0, 0, 0.801], ["Cl", "9b", 0.027, 0.7029, 0.8934], ["Cl", "9b", 0.0293, 0.3174, 0.3902]], "relaxed_in": "r²SCAN+rVV10", "starting_structure": "a calculated one from the Alexandria database"}, "values": {"band_gap_eV": 4.29, "gap_type": "indirect", "valence_top_at": "near k = (0, 0.33, 1.33)", "conduction_bottom_at": "zone-boundary point k = (0.5, 0, 0.5)", "least_direct_gap_eV": 4.41, "least_direct_gap_at": "zone-boundary point k = (0, 0, 1.5)", "band_gap_with_spin_orbit_eV": 4.01, "least_direct_gap_with_spin_orbit_eV": 4.19}, "ground_state": {"method": "r²SCAN+rVV10", "program": "dft", "energy_above_hull_meV_per_atom": 38, "band_gap_eV": 3.74, "band_gap_with_spin_orbit_eV": 3.46, "magnetic_order": "none"}, "notes_on_the_results": {"notes": ["The remaining notes are on the crystal's structure and ground state.", "The crystal's relaxation moved far from the starting structure."], "on_the_method": {"known_error": "In our tests on ten ionic halides to which it gave 4 to 6 eV, HSE06 was 1.1 to 2.6 eV narrower than the measured band gap."}}, "run_times": {"this_property": ["HSE06 single point with band energies, 2 runs (10 atoms, bands at 5 k-points): 16 s (16 k-points) and 18 s (25 k-points) on 16 vCPUs (Intel Xeon).", "HSE06+SOC single point with band energies (10 atoms, 16 k-points, bands at 5 k-points): 3.5 min on 16 vCPUs (Intel Xeon).", "Together these used 65 vCPU-minutes."]}}